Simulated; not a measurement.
{"formula": "(NH4)2Cu3(PO3F)4", "space_group": "P2_1/c", "property": "effective masses", "method": {"name": "r²SCAN+rVV10 without spin–orbit coupling or phonons, as the bare bands' conductivity masses, averaged over each edge's carriers at 300 K", "program": "The DFT code and BoltzTraP2 26.3.1"}, "notes": ["The layers lie in the bc plane.", "A carrier's mass is the harmonic mean over directions.", "The distance to the next band is the least at one k-point, among the states within 0.1 eV of the edge.", "The moments are held in their order, which a real crystal may have lost at 300 K. Another order, even of nearly the same energy, can halve or double a heavy mass.", "Values are capped at 50 mₑ. A heavier mass is only rough, and the interpolation's noise can make it far too light.", "Coordinates of k are in the reciprocal axes of the conventional cell.", "The remaining notes are on the crystal's structure and ground state.", "Without a U, the gap in r²SCAN+rVV10 of a compound with moments on an open d shell can be several times too narrow.", "r²SCAN+rVV10 can choose the wrong magnetic order, or give one to a crystal that really has none."], "caution": "Some of these results are doubtful; see the notes after them.", "structure": {"cell": {"a": 7.679, "b": 9.453, "c": 9.111, "beta": 95.11}, "sites": [["N", "4e", 0.3723, 0.0404, 0.323], ["H", "4e", 0.2872, 0.1115, 0.3642], ["H", "4e", 0.3149, 0.004, 0.2226], ["H", "4e", 0.3807, 0.5434, 0.8948], ["H", "4e", 0.4905, 0.0853, 0.3068], ["Cu", "2a", 0, 0, 0], ["Cu", "4e", 0.1175, 0.645, 0.1818], ["P", "4e", 0.1084, 0.1916, 0.615], ["P", "4e", 0.3248, 0.6776, 0.4811], ["O", "4e", 0.0317, 0.161, 0.1465], ["O", "4e", 0.0535, 0.08, 0.7164], ["O", "4e", 0.0926, 0.1634, 0.4502], ["O", "4e", 0.2277, 0.5632, 0.5586], ["O", "4e", 0.275, 0.6728, 0.0231], ["O", "4e", 0.3285, 0.6579, 0.3165], ["F", "4e", 0.312, 0.2095, 0.6506], ["F", "4e", 0.4827, 0.1563, 0.9514]], "relaxed_in": "r²SCAN+rVV10", "starting_structure": "a measured one from the Crystallography Open Database"}, "values": {"electron_mass_mₑ": "over 50", "electron_masses_by_direction_mₑ": {"along b": "over 50", "along c": "over 50", "normal to the bc plane": "over 50"}, "electron_mass_within_layers_mₑ": "over 50", "electron_density_of_states_mass_mₑ": 23, "effective_density_of_conduction_states_at_300_K_per_cm3": 2.8e+21, "conduction_bottom_at": "zone-boundary point k = (0.5, 0, −0.5)", "distance_to_the_next_conduction_band_of_its_spin_eV": 0.02, "hole_mass_mₑ": 11, "hole_masses_by_direction_mₑ": {"along b": 4.8, "along c": 20, "normal to the bc plane": "over 50"}, "hole_mass_within_layers_mₑ": 7.7, "hole_density_of_states_mass_mₑ": 13, "effective_density_of_valence_states_at_300_K_per_cm3": 1.1e+21, "valence_top_at": "near k = (0.09, 0.12, −0.16)", "distance_to_the_next_valence_band_of_its_spin_eV": 0.0}, "ground_state": {"method": "r²SCAN+rVV10", "program": "dft", "energy_above_hull_meV_per_atom": 0, "magnetic_order": "antiferromagnetic"}, "notes_on_the_results": {"notes": ["The conduction band comes within 0.02 eV of its bottom at a point near k = (0.02, 0.11, −0.13) too.", "Electrons, whose edge lies at the zone-boundary point k = (0.5, 0, −0.5): 61 mₑ along b, 240 along c and 650 normal to the bc plane, with a harmonic mean of 140. Within the layers the mass runs from 61 mₑ along b to 240 along c, with a harmonic mean of 97. Their band comes within 0.02 eV of that edge at a point near k = (0.02, 0.11, −0.13), where the gap counts as direct. Their density-of-states mass, with all bands and valleys, is 23.1 mₑ. At the edge's own wavevector, the next band of its spin lies 0.06 eV higher. Among the states within 0.1 eV of the edge, that vertical distance falls to about 0.02 eV.", "The valence band comes within 0.02 eV of its top at a point near k = (0.02, 0.11, −0.13) too.", "Holes, whose edge lies at a point near k = (0.09, 0.12, −0.16): 4.76 mₑ along b, 19.8 along c and 1200 normal to the bc plane, with a harmonic mean of 11.5. Within the layers the mass runs from 4.76 mₑ along b to 19.8 along c, with a harmonic mean of 7.67. Their band comes within 0.02 eV of that edge at a point near k = (0.02, 0.11, −0.13), where the gap counts as direct. Their density-of-states mass, with all bands and valleys, is 12.7 mₑ. At the edge's own wavevector, the next band of its spin lies 0.11 eV lower. Among the states within 0.1 eV of the edge, that vertical distance falls to zero.", "HSE06 puts the conduction bottom at zone-boundary point k = (0.5, 0, 0), so the electrons' masses may differ from these.", "HSE06 puts the valence top at zone-boundary point k = (0.5, 0, 0), so the holes' masses may differ from these.", "The gap of these bands, 1.58 eV, is well under HSE06's, 4.16, but HSE06 can overstate the gaps of such compounds, so either may be the nearer."], "on_the_method": {"known_error": "We have no test on magnets or on bands as narrow as its electrons' and holes', whose masses depend strongly on the functional, and whose real carriers often hop as small polarons."}}, "run_times": {"this_property": ["r²SCAN+rVV10 single point with band energies, 9 runs (66 atoms, 60 k-points, spin-polarised): from 52 s (bands at 1 k-point) to 6.0 min (bands at 266 k-points) on 16 vCPUs (AMD EPYC), summing to 28 min.", "BoltzTraP2, band interpolation and Boltzmann transport (66 atoms, 16 bands, 577 irreducible k-points): 7 s on 4 vCPUs (AMD EPYC).", "Together these used 7.5 vCPU-hours."]}}